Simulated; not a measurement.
{"material": "amorphous Al₆₄Ge₃₆ oxide", "family": "silicate glasses and oxynitrides", "design": {"base": "Al", "second": "Ge", "second_percent": 36, "third": null, "third_percent": 0, "fourth": null, "fourth_percent": 0, "nitrogen": 0}, "nominal_atomic_percent": {"Al": 23.88, "Ge": 13.43, "O": 62.69}, "method": "One cell of this glass, which learned potentials quenched from the melt and DFT then relaxed. One cell's values scatter about the glass's. Springs kept the hot anions from pairing. So fast a quench leaves more disorder than a real glass has, and the composition may really crystallise or unmix. VASP then calculated the cells in r²SCAN+rVV10 at one k-point, without spin. A cell counts as relaxed if no force is over 0.15 eV/Å. A learned potential proposes how the ions follow a strain or a field, and directions in which it slides are pinned. That can leave one cell's modulus a fifth too high. The moduli are Voigt's averages, an upper bound. Neighbours are counted within 1.32 times the cation's usual distance to its three nearest anions, and their means are over the cations. The mean bond length averages each kind of bond's median. The formation energy is from the elements' crystals and molecules, whose runs had their own cutoff and k-meshes, with no correction. The electrons' responses are plain r²SCAN's. The spectrum is of independent electrons on a finer mesh, with the empty bands raised by HSE06's shift. Tauc's line is fitted where α is 30,000 to 200,000 per cm, and no gap is given where it ends well below the cells' lowest transitions. The index is at 633 nm, from ε∞ in a finite field, with that spectrum's dispersion.", "check_against_measurements": {"summary": "Against measurements on dense films and bulk glasses of oxides and oxynitrides, this method's mean error, and its root-mean-square error in a change, were: density 1% low and 5% (45 cases); Young's modulus 18% low and 21% (29 cases); index 1% high and 3% (34 cases); dielectric constant κ 3% low and 37% (76 cases); Tauc gap 13% low and 23% (31 cases, and 1 with no value). Over amorphous materials of all sorts, they were 1% high and 2% for 50 bond lengths, and 1% high and 13% for 53 coordination numbers. No formation energy or thermal conductivity was compared.", "properties": {"density": {"bar": "met", "least_change_taken_as_resolved": "12%"}, "Young's modulus": {"bar": "missed, with an error in a change of 21% (23% among films), against a bar of 11% and 64% for predicting no change", "least_change_taken_as_resolved": "26%"}, "refractive index": {"bar": "missed, with an error in a change of 4.1% among films, against a bar of 3.5% and 19% for predicting no change", "least_change_taken_as_resolved": "7%"}, "dielectric constant κ": {"bar": "missed, with an error in a change of 37% (45% among films), against a bar of 15% and 90% for predicting no change", "least_change_taken_as_resolved": "45%"}, "Tauc gap": {"bar": "missed, with an error in a change of 23%, against a bar of 9% and 39% for predicting no change", "least_change_taken_as_resolved": "26%"}, "mean bond length": {"bar": "missed, with an error in a change of 2.7% among films, against a bar of 2% and 22% for predicting no change", "least_change_taken_as_resolved": "4%"}, "mean coordination number": {"bar": "missed, with an error in a change of 13% (15% among films), against a bar of 10% and 69% for predicting no change", "least_change_taken_as_resolved": "17%"}}}, "atoms_in_the_cell": {"Al": 24, "Ge": 14, "O": 64}, "density_g_per_cm3": 3.813, "youngs_modulus_gpa": 127.186, "mean_coordination": 4.658, "mean_bond_length_angstrom": 1.815, "formation_energy_ev_per_atom": -2.599, "bulk_modulus_gpa": 100.599, "shear_modulus_gpa": 49.324, "failures": [], "structure_from_the_learned_potential": {"cubic_cell_side_angstrom": 10.545, "positions_angstrom": {"Al": [[7.039, 6.872, 0.082], [2.458, 2.484, 3.127], [4.285, 2.672, 8.746], [7.769, 7.153, 4.868], [8.854, 9.561, 6.116], [1.652, 7.54, 6.948], [0.349, 0.829, 4.749], [2.19, 5.302, 2.415], [6.423, 10.286, 5.177], [0.231, 0.562, 9.524], [8.218, 9.144, 9.446], [9.501, 10.261, 1.536], [6.364, 9.567, 1.69], [2.116, 3.061, 0.049], [9.919, 3.824, 4.272], [7.722, 1.777, 8.882], [7.145, 4.727, 2.788], [1.818, 4.746, 5.254], [4.086, 7.289, 0.734], [5.25, 2.54, 3.57], [5.539, 0.319, 8.188], [4.57, 8.357, 6.6], [9.729, 2.579, 0.16], [2.844, 9.459, 8.957]], "Ge": [[1.386, 6.793, 10.199], [4.825, 5.805, 4.19], [2.389, 4.561, 8.033], [1.848, 10.08, 2.375], [0.068, 6.812, 4.27], [2.884, 1.976, 6.118], [7.548, 1.607, 1.527], [9.329, 6.949, 7.984], [5.36, 5.53, 7.417], [8.252, 4.591, 7.037], [9.659, 5.512, 1.466], [4.383, 8.509, 3.325], [4.215, 0.866, 0.757], [7.941, 2.143, 5.611]], "O": [[4.689, 8.874, 1.471], [5.305, 4.328, 3.223], [2.553, 6.412, 1.134], [10.329, 6.855, 0.403], [7.427, 8.773, 5.344], [4.072, 1.652, 2.444], [8.155, 4.003, 5.284], [5.358, 7.219, 7.621], [1.012, 7.739, 5.349], [8.093, 2.741, 7.309], [4.213, 4.477, 8.306], [2.761, 9.124, 3.504], [9.572, 9.951, 10.332], [4.542, 7.654, 4.971], [10.04, 9.94, 4.975], [8.988, 4.511, 2.927], [0.874, 1.818, 0.135], [1.6, 0.898, 5.933], [10.27, 4.172, 0.56], [0.576, 7.304, 8.379], [6.825, 4.866, 8.026], [5.976, 0.633, 0.952], [7.244, 8.607, 0.484], [5.715, 9.698, 3.556], [1.398, 1.025, 3.242], [9.594, 5.129, 8.053], [9.572, 2.098, 4.748], [7.236, 10.5, 8.817], [9.537, 1.726, 9.084], [1.4, 10.274, 8.684], [1.8, 5.174, 9.588], [6.705, 6.121, 3.968], [0.316, 9.372, 2.114], [9.114, 8.795, 7.682], [2.365, 2.968, 8.821], [7.835, 0.459, 6.186], [8.349, 6.457, 6.417], [5.383, 6.496, 10.495], [9.397, 1.546, 1.628], [7.802, 2.542, 0.021], [2.691, 10.501, 0.898], [2.349, 3.674, 1.734], [4.055, 1.61, 7.305], [8.136, 7.269, 9.264], [2.99, 8.613, 7.327], [7.864, 10.412, 2.246], [2.737, 7.985, 9.975], [0.566, 6.001, 2.732], [6.322, 1.65, 4.801], [5.351, 9.944, 6.605], [2.096, 3.544, 6.499], [4.329, 10.345, 9.408], [7.813, 5.755, 1.269], [3.886, 2.381, 10.487], [5.934, 2.012, 8.682], [2.269, 5.869, 6.799], [1.172, 3.481, 4.013], [3.627, 2.521, 4.582], [0.061, 5.26, 5.215], [4.971, 5.015, 5.791], [6.89, 2.804, 2.6], [9.089, 7.334, 3.751], [4.549, 6.838, 2.67], [2.922, 5.446, 4.043]]}}, "structure_relaxed_by_dft": {"cubic_cell_side_angstrom": 10.539, "positions_angstrom": {"Al": [[7.024, 6.86, 0.072], [2.458, 2.479, 3.124], [4.284, 2.68, 8.748], [7.758, 7.149, 4.865], [8.852, 9.558, 6.12], [1.654, 7.543, 6.952], [0.346, 0.824, 4.74], [2.19, 5.297, 2.413], [6.426, 10.286, 5.175], [0.229, 0.557, 9.518], [8.209, 9.138, 9.444], [9.492, 10.244, 1.548], [6.364, 9.559, 1.694], [2.116, 3.052, 0.05], [9.92, 3.821, 4.267], [7.718, 1.783, 8.875], [7.138, 4.719, 2.787], [1.817, 4.754, 5.254], [4.083, 7.284, 0.734], [5.247, 2.531, 3.559], [5.535, 0.332, 8.179], [4.568, 8.359, 6.594], [9.727, 2.578, 0.156], [2.844, 9.456, 8.961]], "Ge": [[1.387, 6.797, 10.2], [4.822, 5.803, 4.189], [2.373, 4.555, 8.031], [1.842, 10.07, 2.372], [0.064, 6.819, 4.264], [2.888, 1.97, 6.111], [7.545, 1.603, 1.521], [9.33, 6.947, 7.984], [5.359, 5.533, 7.426], [8.25, 4.595, 7.028], [9.644, 5.515, 1.466], [4.382, 8.505, 3.322], [4.216, 0.843, 0.742], [7.935, 2.148, 5.602]], "O": [[4.68, 8.888, 1.461], [5.298, 4.318, 3.226], [2.548, 6.418, 1.142], [10.316, 6.859, 0.405], [7.423, 8.769, 5.35], [4.07, 1.635, 2.435], [8.152, 4.003, 5.272], [5.361, 7.231, 7.62], [1.006, 7.742, 5.357], [8.083, 2.746, 7.306], [4.206, 4.48, 8.307], [2.761, 9.13, 3.512], [9.561, 9.946, 10.334], [4.528, 7.65, 4.972], [10.029, 9.93, 4.967], [8.983, 4.505, 2.923], [0.872, 1.81, 0.135], [1.602, 0.89, 5.922], [10.261, 4.175, 0.551], [0.586, 7.303, 8.388], [6.832, 4.873, 8.038], [5.988, 0.633, 0.948], [7.234, 8.596, 0.484], [5.722, 9.69, 3.558], [1.391, 1.027, 3.234], [9.606, 5.124, 8.043], [9.577, 2.098, 4.746], [7.227, 10.495, 8.814], [9.533, 1.718, 9.071], [1.397, 10.26, 8.681], [1.808, 5.174, 9.594], [6.701, 6.117, 3.962], [0.311, 9.347, 2.123], [9.114, 8.795, 7.685], [2.357, 2.958, 8.817], [7.834, 0.462, 6.182], [8.347, 6.457, 6.412], [5.367, 6.488, 10.466], [9.394, 1.539, 1.625], [7.806, 2.548, 0.015], [2.671, 10.488, 0.886], [2.348, 3.668, 1.733], [4.063, 1.611, 7.304], [8.133, 7.263, 9.262], [2.995, 8.61, 7.333], [7.86, 10.397, 2.261], [2.752, 7.983, 9.971], [0.566, 5.996, 2.73], [6.316, 1.645, 4.791], [5.346, 9.946, 6.599], [2.112, 3.544, 6.486], [4.326, 10.35, 9.413], [7.795, 5.75, 1.265], [3.884, 2.377, 10.483], [5.93, 2.019, 8.688], [2.265, 5.873, 6.795], [1.178, 3.481, 4.013], [3.631, 2.512, 4.573], [0.059, 5.259, 5.209], [4.98, 5.011, 5.798], [6.887, 2.804, 2.596], [9.073, 7.331, 3.742], [4.556, 6.842, 2.658], [2.925, 5.444, 4.041]]}}, "run_times": ["melt and quench on the learned potential PET-MAD-S 1.6 (with VASP's single points, to correct its pressure), 6 runs (99 to 102 atoms): 6,655 to 15,200 s each on 4 vCPUs (AMD EPYC).", "r²SCAN+rVV10 relaxation in VASP, 6 runs (99 to 102 atoms): 377 to 640 s each on 16 vCPUs (AMD EPYC, Intel Xeon).", "r²SCAN response to a field in VASP, 4 runs (99 to 102 atoms): 1,113 to 1,725 s each on 16 vCPUs (AMD EPYC).", "r²SCAN+rVV10 force constants in VASP, 4 runs (99 to 102 atoms): 750 to 1,468 s each on 16 vCPUs (AMD EPYC, Intel Xeon).", "r²SCAN+rVV10 elastic constants in VASP, 6 runs (99 to 102 atoms): 1,021 to 1,932 s each on 16 vCPUs (AMD EPYC, Intel Xeon).", "HSE06 levels in VASP, 4 runs (99 to 102 atoms): 197 to 277 s each on 16 vCPUs (AMD EPYC, Intel Xeon).", "r²SCAN optical spectrum in VASP, 4 runs (99 to 102 atoms): 464 to 997 s each on 16 vCPUs (AMD EPYC, Intel Xeon)."]}